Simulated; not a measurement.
{"formula": "BaGe2O5", "space_group": "Cmce", "property": "phonon spectrum", "method": {"name": "harmonic phonons by finite displacements in r²SCAN", "program": "The DFT code for the forces and phonopy 4.13 for the interpolation, with our own scripts for the force constants and sums", "known_error": "In our tests of r²SCAN on insulators without moments, the highest optical frequency at Γ, without any longitudinal shift, was typically 1.3% from the measured one (91 crystals) and the entropy at 298 K 1.2% (62), with nine in ten within about 6 and 4%, but one soft polar mode was 30% too low."}, "notes": ["The force constants are from frozen waves at 6 distinct wavevectors, on a superlattice that is at least 11 Å across.", "The LO–TO splitting is from Born charges and ε∞ found by perturbation theory with r²SCAN.", "The sums over the modes are given whether or not the crystal survives to each temperature, and leave out anharmonicity and thermal expansion.", "An instability between the calculated wavevectors could be missed, as could a weak one to a uniform strain.", "The Debye temperature is that of a Debye spectrum with the same mean frequency, and can lie far from the usual one, which rests on the sound waves.", "The dispersion's lines are in the reciprocal axes of the conventional cell, and run from Γ up to the wave that doubles the primitive cell. A point with * is interpolated, which is least sure for the lowest branches, and can make a real mode imaginary. At ζ = 0 the longitudinal modes have their shift for that direction. Only the lowest and the highest modes are listed, and … stands for the rest.", "Wavevectors q are in the reciprocal axes of the conventional cell. After ≡ comes the shortest equivalent one.", "The remaining notes are on the crystal's structure and ground state.", "The measured crystal that matches it was made under high pressure, and may be only metastable at normal pressure.", "The gap in r²SCAN is typically 20 to 30% too narrow, by our tests."], "structure": {"cell": {"a": 5.546, "b": 9.874, "c": 14.359}, "sites": [["Ba", "8f", 0, 0.1629, 0.0806], ["Ge", "8f", 0, -0.0041, 0.359], ["Ge", "8f", 0, 0.1721, 0.8176], ["O", "8e", 0.25, 0.2536, 0.25], ["O", "8f", 0, -0.0055, 0.2386], ["O", "8f", 0, 0.1676, 0.3989], ["O", "16g", 0.2437, 0.0903, 0.9063]], "relaxed_in": "r²SCAN", "starting_structure": "a measured one from the Crystallography Open Database"}, "values": {"has_imaginary_modes": false, "highest_frequency_cm-1": 890, "optical_frequencies_at_gamma_cm-1": [46, 48, 73, 76, 84, 91, 94, 96, 99, 107, 109, 124, 125, 141, 147, 153, 154, 162, 167, 178, 183, 184, 187, 209, 215, 225, 232, 234, 234, 240, 240, 240, 246, 248, 259, 285, 288, 289, 293, 296, 300, 309, 309, 310, 327, 335, 340, 356, 362, 372, 385, 385, 389, 389, 393, 404, 415, 418, 418, 431, 434, 454, 482, 482, 504, 504, 530, 533, 537, 547, 559, 594, 595, 601, 601, 607, 607, 618, 618, 623, 624, 640, 640, 709, 712, 726, 729, 758, 760, 807, 808, 849, 890], "frequencies_at_zone_boundary_cm-1": {"q = (0, 0, 1/2)": [28, 28, 30, 30, 55, 55, 85, 85, 89, 89, 94, 94, 126, 126, 132, 132, 144, 144, 154, 154, 164, 164, 181, 181, 186, 186, 212, 212, 228, 228, 233, 233, 240, 240, 246, 246, 250, 250, 286, 286, 290, 290, 298, 298, 310, 310, 322, 322, 339, 339, 359, 359, 376, 376, 386, 386, 399, 399, 411, 411, 420, 420, 432, 432, 482, 482, 504, 504, 530, 530, 535, 535, 557, 557, 594, 594, 601, 601, 607, 607, 618, 618, 624, 624, 640, 640, 711, 711, 728, 728, 760, 760, 808, 808, 890, 890], "q = (1/2, 1/2, 0)": [69, 69, 80, 80, 95, 95, 105, 105, 112, 112, 117, 117, 138, 138, 141, 141, 148, 148, 152, 152, 194, 194, 199, 199, 216, 216, 220, 220, 225, 225, 226, 226, 244, 244, 248, 248, 287, 287, 294, 294, 317, 317, 321, 321, 326, 326, 330, 330, 358, 358, 367, 367, 383, 383, 401, 401, 403, 403, 415, 415, 432, 432, 445, 445, 469, 469, 482, 482, 509, 509, 519, 519, 573, 573, 576, 576, 615, 615, 617, 617, 665, 665, 669, 669, 692, 692, 694, 694, 749, 749, 758, 758, 826, 826, 832, 832], "q = (1/2, 1/2, 1/2)": [69, 69, 80, 80, 95, 95, 105, 105, 115, 115, 116, 116, 134, 134, 142, 142, 150, 150, 150, 150, 196, 196, 197, 197, 218, 218, 219, 219, 225, 225, 227, 227, 245, 245, 246, 246, 287, 287, 292, 292, 319, 319, 319, 319, 326, 326, 331, 331, 362, 362, 364, 364, 384, 384, 398, 398, 405, 405, 412, 412, 436, 436, 443, 443, 472, 472, 481, 481, 508, 508, 520, 520, 573, 573, 576, 576, 615, 615, 616, 616, 667, 667, 667, 667, 693, 693, 694, 694, 751, 751, 756, 756, 829, 829, 830, 830], "q = (1, 0, 0) ≡ (0, 1, 0)": [71, 74, 77, 82, 89, 90, 92, 97, 102, 110, 119, 121, 122, 132, 133, 137, 154, 159, 167, 175, 176, 177, 180, 183, 192, 195, 205, 209, 211, 215, 235, 236, 237, 243, 262, 270, 273, 274, 284, 286, 292, 297, 299, 304, 334, 335, 338, 340, 345, 354, 361, 368, 387, 389, 394, 398, 400, 405, 424, 430, 436, 445, 458, 458, 463, 468, 485, 488, 490, 501, 538, 542, 555, 563, 601, 603, 607, 609, 611, 614, 640, 641, 668, 669, 690, 696, 697, 700, 721, 742, 772, 779, 818, 818, 835, 842], "q = (1, 0, 1/2) ≡ (0, 1, 1/2)": [72, 72, 80, 80, 90, 90, 94, 94, 106, 106, 120, 120, 126, 126, 135, 135, 156, 156, 172, 172, 177, 177, 181, 181, 193, 193, 210, 210, 210, 210, 235, 235, 239, 239, 267, 267, 273, 273, 285, 285, 298, 298, 298, 298, 334, 334, 340, 340, 349, 349, 363, 363, 389, 389, 398, 398, 403, 403, 421, 421, 444, 444, 458, 458, 462, 462, 489, 489, 496, 496, 540, 540, 559, 559, 602, 602, 609, 609, 612, 612, 640, 640, 668, 668, 695, 695, 696, 696, 731, 731, 776, 776, 818, 818, 839, 839]}, "dispersion_cm-1": {"(ζ, 0, 0)": {"ζ = 0": [0, 0, 0, 46, 48, 73, 76, 84, 91, 94, 96, 99, 107, 109, 125, 130, 141, "…", 760, 807, 808, 849, 890], "ζ = 1/2*": [67, 71, 79, 79, 90, 94, 102, 104, 107, 115, 120, 125, 132, 135, 136, 139, "…", 762, 820, 825, 830, 839], "ζ = 1": [71, 74, 77, 82, 89, 90, 93, 97, 102, 110, 119, 121, 122, 132, 133, "…", 779, 818, 818, 835, 842]}, "(0, ζ, 0)": {"ζ = 0": [0, 0, 0, 46, 48, 73, 76, 84, 91, 94, 96, 99, 107, 109, 124, 125, 147, "…", 760, 808, 815, 849, 890], "ζ = 1/2*": [44, 55, 72, 73, 78, 84, 85, 89, 94, 103, 106, 120, 124, 127, 129, "…", 768, 813, 816, 842, 864], "ζ = 1": [71, 74, 77, 82, 89, 90, 93, 97, 102, 110, 119, 121, 122, 132, 133, "…", 779, 818, 818, 835, 842]}, "(0, 0, ζ)": {"ζ = 0": [0, 0, 0, 46, 48, 73, 76, 84, 91, 94, 99, 107, 109, 124, 125, 140, 141, "…", 760, 807, 808, 890, 890], "ζ = 1/4*": [15, 15, 28, 41, 42, 76, 78, 80, 91, 92, 96, 98, 121, 125, 126, "…", 760, 807, 808, 890, 890], "ζ = 1/2": [28, 28, 30, 30, 55, 55, 85, 85, 89, 89, 94, 94, 126, 126, 132, 132, 144, 144, 154, 154, 164, 164, 181, 181, 186, 186, 212, 212, 228, 228, "…", 711, 711, 728, 728, 760, 760, 808, 808, 890, 890]}}, "density_of_states": {"bin_width_cm-1": 50, "percent_of_modes": [0, 8, 9, 9, 9, 8, 8, 8, 7, 5, 4, 4, 6, 5, 3, 2, 4, 1]}, "mean_frequency_cm-1": 377, "mean_frequency_by_element_cm-1": {"Ba": 111, "Ge": 284, "O": 468}, "debye_temperature_of_the_mean_frequency_K": 724, "widest_gap_cm-1": 28, "branch_groups": [{"branches": 92, "range_cm-1": [0, 779], "kinetic_energy_percent": {"O": 61, "Ge": 26, "Ba": 13}}, {"branches": 4, "range_cm-1": [807, 890], "kinetic_energy_percent": {"O": 90}}], "zero_point_energy_meV_per_atom": 70.2, "vibrational_free_energy_meV_per_atom": {"50 K": 70, "100 K": 68, "200 K": 60, "298 K": 44, "600 K": -40, "1000 K": -207}, "vibrational_entropy_J_per_K_mol_atoms": {"50 K": 1.3, "100 K": 4.7, "200 K": 12.3, "298 K": 18.9, "600 K": 33.6, "1000 K": 45.7}, "isochoric_heat_capacity_J_per_K_mol_atoms": {"50 K": 2.8, "100 K": 7.5, "200 K": 14.6, "298 K": 18.6, "600 K": 22.9, "1000 K": 24.2}, "isochoric_specific_heat_at_298_K_J_per_g_K": 0.41, "mean_on_site_force_constant_N_per_m": {"Ba": 119, "Ge": 472, "O": 242}, "rms_displacement_along_one_axis_at_298_K_Å": {"Ba": 0.08, "Ge": 0.062, "O": 0.077}, "rms_displacement_along_one_axis_at_0_K_Å": {"Ba": 0.036, "Ge": 0.034, "O": 0.054}, "rms_displacement_by_axis_at_298_K_Å": {"Ba": {"a": 0.069, "b": 0.072, "c": 0.096}, "Ge": {"a": 0.059, "b": 0.06, "c": 0.067}, "O": {"a": 0.076, "b": 0.074, "c": 0.081}}}, "ground_state": {"method": "r²SCAN", "program": "dft", "energy_above_hull_meV_per_atom": 29, "magnetic_order": "none"}, "notes_on_the_results": {"notes": ["The optical frequencies at Γ are without the shift of the longitudinal modes, which takes none above the highest.", "The zone's boundary is listed only where a wave doubles the cell. The softest mode there has 41% of its kinetic energy on Ge, 37% on Ba and 22% on O, and moves the atoms mostly along b."]}, "run_times": {"this_property": ["r²SCAN single point, 124 runs: from 17 s (32 atoms, 64 k-points) to 50 s (64 atoms, 32 k-points) on 16 vCPUs (AMD EPYC), summing to 74 min.", "r²SCAN DFPT permittivity and Born charges with their ground state (32 atoms, 50 k-points, further k-points of its own for the field's response): 62 s on 16 vCPUs (AMD EPYC).", "phonopy, phonon spectrum and thermal properties from given force constants (32 atoms): 9 s on 4 vCPUs (AMD EPYC).", "phonopy, phonon density of states from given force constants (32 atoms): 4 s on 4 vCPUs (AMD EPYC).", "phonopy, phonon dispersion from given force constants (32 atoms): 2 s on 4 vCPUs (AMD EPYC).", "Together these used 20 vCPU-hours."]}}